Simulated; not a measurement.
{"what": "Modifying a surface, as before an etch: added Cl, on bare RuAl(110)", "coverage": "12 Cl atoms in the cell, which is 12.0 per nm², or 3/2 for each (1×1) cell of the unreconstructed face", "series": "The coverage changes, through 1, 4, 8, 12 and 16 in the cell.", "method": "Plane-wave PAW DFT in our DFT code, with a smooth cutoff centred on 570 eV, a Γ-centred 3×3 mesh, a dipole correction, and Gaussian smearing of 0.2 eV, extrapolated to zero. Slabs and gases were relaxed in r²SCAN+rVV10. RPBE and rev-vdW-DF2 are single points on the r²SCAN+rVV10 structures and lattice, and of those only rev-vdW-DF2 has dispersion. The cell keeps the untreated lattice, so a modified layer can be strained. Energies have no zero-point, thermal or spin–orbit terms, and none is a barrier. Each slab's energy had a search for lower electronic states, spin-polarised ones included. Each gas is the lowest of a few shapes, in each functional's own lowest spin, which needn't be the measured ground state.", "starting_surface": "Al₃₂Ru₃₂, over 100.2 Å². The slab was cut from the bulk crystal, with 4 atomic layers. The lowest 2 are held at the bulk's places. In r²SCAN+rVV10 this slab is slightly lower with weak magnetic moments, which may be an artefact of the functional.", "search": "Basin hopping with short anneals, on the learned potentials PET-MAD-XS and PET-MAD-S (1.6), which have no spin, tried 16,525 structures, with the added atoms on the surface, in its bonds and beneath it. From the lowest, 400 more were tried on another learned potential. The lowest structures at a neighbouring coverage (after a further search) and with other added elements were also tried here, first on a learned potential. The structure shown was missed by this coverage's own search, and made from the lowest with another element in the added one's place. The surface's own atoms could move, but none was added or lost. A structure didn't count if a molecule had come off, if two like added atoms had bonded, if one lay among the held atoms, or if it stood over 6 Å above the starting top. DFT calculated 21 of them and relaxed 7, with PET-MAD-S choosing the optimiser's steps. The lowest in this cell needn't be the real surface's form, nor one that it can reach.", "known_errors": "This kind's check against measurements passed for structures, and missed for energies and levels. In r²SCAN+rVV10, 25 bond lengths of adatoms on metals, Si and Ge were off by a mean 1.3% (0.03 Å), and the commonest site was right in all 30 layers, though for I on Ni(100) the lowest structure was a rebuilt one, and not the measured overlayer. It overbound H, O, Cl and I on metals by a mean 12% of the bond to the free atom (0.41 eV in 14 cases, against a mark of 8%), and by 28% in the four with a halogen. On those 14, rev-vdW-DF2 erred by 12% and RPBE by 5%. They take the lowest calculated coverage, which can be below the measured one. In r²SCAN+rVV10, eight changes of a work function, ionisation energy or electron affinity were off by a mean 38% (0.51 eV, against a mark of 25%), and 11 of 12 measured signs were right. The largest error was 87% (2.6 eV), for O on diamond, where the search found a rebuilt layer that the real surface needn't have. Against nine measured enthalpies of reactions among main-group gases, the bare electronic energies were off by a mean 2% (0.16 eV) in r²SCAN+rVV10, 8% in RPBE, 5% in rev-vdW-DF2 and 2% in HSE06. Against four of tungsten's fluorides, which also lack spin–orbit coupling, r²SCAN+rVV10 overbound by a mean 7% (0.9 eV). Removal energies haven't been checked against measurements, and aren't etch rates. They can jump by several eV between coverages, with how well the hole heals. Of about 1,600 whose remaining atoms another calculation also reached, a fifth were over 10% lower with the rest in its lowest known form. RPBE's removal energies can be far below the others'. In one test each on Si, TiN and HfO₂, relaxing the slabs in RPBE at its own volume raised them by 1, 5 and 19% (up to 0.65 eV), which closed under a fifth of that difference. A second search, twice as hard and from another seed, ended over 0.05 eV a cell above or below the first in 3 of 78 plain overlayers, and in 33 of 76 rebuilt layers. Those 33 differed by a median 3% of the mean reaction energy (0.04 eV), and four by over 10%. On the same structures and one k-point, VASP differed from our DFT code by a mean 0.7% in both 173 reaction energies (0.01 eV) and 100 removal energies (0.03 eV). Lower structures can still have been missed. A rebuilt layer's shift of levels depends on the structure that its search ended in, which all the methods share. In 76 such layers a second search moved it by a mean 22% (0.24 eV) in r²SCAN+rVV10, and by up to 2 eV, with a change of sign. It moved 78 plain overlayers' shifts by a mean 4%, and seven of those by 0.05 to 0.5 eV.", "doubts": ["Some of these results are doubtful; see the notes after them."], "lowest_structure_in_r²SCAN+rVV10": "Back bonds broken in the cell: 24. Added atoms that lie beneath a neighbour: 0. Atoms other than H, N, O, S and halogens that lie over 1.2 Å from the starting places that they best match: 4 Al (up to 3.0 Å; 4 lifted by over 1.5 Å, and at most 2.0) and 4 Ru (up to 2.5 Å). With so many moved, another matching of the atoms could give far fewer broken and new bonds. New bonds among the surface's own atoms: 12 Ru–Ru.", "reaction_energies_eV (negative is downhill)": [{"reaction": "1/2 Cl₂(g) → Cl(surface)", "mean_from_the_starting_surface": {"r²SCAN+rVV10": -2.17, "RPBE": -1.49, "rev-vdW-DF2": -1.99}, "methods_on_its_sign": "they agree", "mean_from_8_to_12_in_the_cell": {"r²SCAN+rVV10": -1.53, "RPBE": -1.08, "rev-vdW-DF2": -1.57}}, {"reaction": "Cl(g) → Cl(surface)", "mean_from_the_starting_surface": {"r²SCAN+rVV10": -3.48, "RPBE": -2.78, "rev-vdW-DF2": -3.4}, "methods_on_its_sign": "they agree"}, {"reaction": "HCl(g) → Cl(surface) + 1/2 H₂(g)", "mean_from_the_starting_surface": {"r²SCAN+rVV10": -1.21, "RPBE": -0.58, "rev-vdW-DF2": -1.12}, "methods_on_its_sign": "they agree"}], "taking_off_an_atom": {"about": "The energy to take one atom of the surface into the gas, alone or with ligands from within 5 Å. PET-MAD-S ranked up to 12 unlike atoms that have enough within that reach, mostly with only their own and the nearest others, and DFT relaxed what the easiest of those left behind. That had no further search, so each value is an upper bound on its reaction's energy in this cell. A lone atom was taken from a modified site. Bonds and moves are net changes, since a like atom can drop into the hole. Only these products were tried.", "from_this_surface": [{"leaves_as": "Ru(g)", "its_unpaired_electrons_in_r²SCAN+rVV10": 4, "energy_eV": {"r²SCAN+rVV10": 8.11, "RPBE": 6.85, "rev-vdW-DF2": 8.52}, "methods_on_the_sign": "they agree", "bonds_cut": {"Ru–Ru": 4, "Ru–Cl": 2}, "atoms_tried": 1, "largest_move_of_the_rest_Å": 1.43, "doubts": ["Some of these results are doubtful; see the notes after them."], "with_the_rest_in_its_lowest_known_form": {"about": "Another calculation reached a lower structure of the remaining atoms, by taking Ru off the surface with added Cl (12 in the cell), in another structure of that surface. Getting there from this one may take several hops, which weren't calculated, or only another order of the spins.", "energy_eV": {"r²SCAN+rVV10": 6.69, "RPBE": 5.78, "rev-vdW-DF2": 7.74}}, "notes_on_the_results": {"doubts": ["It's magnetic in r²SCAN+rVV10 (5.2 μB over all atoms) but hardly or not at all in RPBE, so that may be r²SCAN's known excess of magnetism."]}}, {"leaves_as": "RuCl₄(g)", "its_unpaired_electrons_in_r²SCAN+rVV10": 4, "energy_eV": {"r²SCAN+rVV10": 7.4, "RPBE": 3.89, "rev-vdW-DF2": 7.12}, "methods_on_the_sign": "they agree", "bonds_cut": {"Ru–Ru": 4, "Al–Cl": 4, "Ru–Cl": 2}, "its_ligands": "It had 2 of its 4 ligands, and took 2 from other atoms.", "atoms_tried": 3, "largest_move_of_the_rest_Å": 2.54, "doubts": ["Some of these results are doubtful; see the notes after them."], "with_the_rest_in_its_lowest_known_form": {"about": "Another calculation reached a lower structure of the remaining atoms, by taking Ru off the surface with added Cl (8 in the cell). Getting there from this one may take several hops, which weren't calculated.", "energy_eV": {"r²SCAN+rVV10": 4.21, "RPBE": 2.29, "rev-vdW-DF2": 4.61}, "doubts": ["Some of these results are doubtful; see the notes after them."], "notes_on_the_results": {"doubts": ["It's magnetic in r²SCAN+rVV10 (6.1 μB over all atoms) but hardly or not at all in RPBE, so that may be r²SCAN's known excess of magnetism."]}}, "notes_on_the_results": {"doubts": ["It's magnetic in r²SCAN+rVV10 (6.2 μB over all atoms) but hardly or not at all in RPBE, so that may be r²SCAN's known excess of magnetism."]}}, {"leaves_as": "AlCl₃(g)", "its_unpaired_electrons_in_r²SCAN+rVV10": 0, "energy_eV": {"r²SCAN+rVV10": 1.62, "RPBE": -0.56, "rev-vdW-DF2": 1.39}, "methods_on_the_sign": "they disagree, though the two with dispersion agree", "bonds_cut": {"Al–Cl": 2, "Al–Ru": 2, "Ru–Cl": 1}, "its_ligands": "It had 3 of its 3 ligands already.", "atoms_tried": 2, "largest_move_of_the_rest_Å": 0.77, "doubts": ["Some of these results are doubtful; see the notes after them."], "with_the_rest_in_its_lowest_known_form": {"about": "Another calculation reached a lower structure of the remaining atoms, by taking AlCl₃ off the surface with added Cl (12 in the cell), in another structure of that surface. Getting there from this one may take several hops, which weren't calculated, or only another order of the spins.", "energy_eV": {"r²SCAN+rVV10": 1.38, "RPBE": 0.5, "rev-vdW-DF2": 2.03}}, "notes_on_the_results": {"doubts": ["It's magnetic in r²SCAN+rVV10 (3.0 μB over all atoms) but hardly or not at all in RPBE, so that may be r²SCAN's known excess of magnetism."]}}], "from_the_starting_surface": [{"leaves_as": "Ru(g)", "its_unpaired_electrons_in_r²SCAN+rVV10": 4, "energy_eV": {"r²SCAN+rVV10": 7.37, "RPBE": 6.73, "rev-vdW-DF2": 7.73}, "methods_on_the_sign": "they agree", "bonds_cut": {"Al–Ru": 6}, "atoms_tried": 1, "largest_move_of_the_rest_Å": 0.07, "doubts": ["Some of these results are doubtful; see the notes after them."], "notes_on_the_results": {"doubts": ["It's magnetic in r²SCAN+rVV10 (4.3 μB over all atoms) but hardly or not at all in RPBE, so that may be r²SCAN's known excess of magnetism."]}}]}, "the_modified_layer": {"about": "All in r²SCAN+rVV10, as means over each group. For the surface's own atoms, two numbers are the values before and after the modification. Bonds are judged by distance. A back bond joins two of the starting surface's atoms, other than H and terminal groups, and counts as broken once it's 25% longer or another atom has gone into it. ICOHP (more negative for a stronger covalent bond, and not a bond energy) and the bond order ICOBI come from our DFT code's own, still provisional projection, and compare only between bonds of the same elements. Bader's charges are left out where their basins are in doubt. Löwdin's depend on the projection, and show only trends.", "added_atoms": [{"atoms": "8 Cl, bonded to 1 Al and 1 Ru", "height_over_those_Å": 1.37, "Bader_charge_e": -0.72, "Löwdin_charge_e": -0.2, "Cl–Ru": {"length_Å": 2.526, "ICOHP_eV": -1.68, "ICOBI": 0.26}, "Cl–Al": {"length_Å": 2.213, "ICOHP_eV": -5.6, "ICOBI": 0.64}}, {"atoms": "4 Cl, bonded to 2 Al", "height_over_those_Å": 1.42, "Bader_charge_e": -0.85, "Löwdin_charge_e": -0.17, "Cl–Al": {"length_Å": 2.284, "ICOHP_eV": -4.41, "ICOBI": 0.51}}], "lowest_and_highest_added_atom_over_the_starting_top_Å": [1.15, 3.52], "mean_distance_to_the_nearest_like_added_atom_Å": {"Cl": 2.98}, "the_surface's_atoms": [{"atoms": "4 Al, bonded to 1 Cl of the added atoms", "rise_Å": -0.12, "Bader_charge_e": [1.72, 2.0], "change_of_Löwdin_charge_e": 0.16, "back_bonds_an_atom": {"before": 6.0, "kept": 4.0, "broken": 2.0}, "kept_back_bonds": {"to": "Ru", "length_Å": [2.571, 2.541], "ICOHP_eV": [-1.8, -1.84], "ICOBI": [0.322, 0.331]}}, {"atoms": "4 lifted Al, bonded to 3 Cl of the added atoms", "rise_Å": 2.03, "Bader_charge_e": [1.72, 2.23], "change_of_Löwdin_charge_e": 0.5, "back_bonds_an_atom": {"before": 6.0, "kept": 3.0, "broken": 3.0}, "kept_back_bonds": {"to": "Ru", "length_Å": [2.578, 2.671], "ICOHP_eV": [-2.08, -1.67], "ICOBI": [0.394, 0.288]}}, {"atoms": "4 Ru, bonded to 2 Cl of the added atoms", "rise_Å": 0.22, "Bader_charge_e": [-1.83, 0.2], "change_of_Löwdin_charge_e": 0.21, "size_of_the_Hirshfeld_moment_μB": [0.3, 0.01], "back_bonds_an_atom": {"before": 6.0, "kept": 2.0, "broken": 4.0, "new": {"Ru": 4.0}}, "kept_back_bonds": {"to": "Al", "length_Å": [2.577, 3.01], "ICOHP_eV": [-1.88, -0.86], "ICOBI": [0.354, 0.172]}}], "broken_back_bonds_in_the_cell": 24, "the_cell's_net_and_summed_absolute_moments_μB": {"before": [0.01, 6.2], "after": [2.7, 3.1], "note": "3.0 of that last sum lies on the held atoms at the slab's back, and not in the modified layer."}}, "levels_eV": {"work_function_before_and_after": {"r²SCAN+rVV10": [4.83, 5.41], "RPBE": [4.58, 5.15], "rev-vdW-DF2": [4.93, 5.42]}, "its_change": {"r²SCAN+rVV10": 0.58, "RPBE": 0.57, "rev-vdW-DF2": 0.49}}, "other_structures": {"others_that_r²SCAN+rVV10_relaxed_to_within_0.01_to_0.2_eV_a_cell": 0, "some_with_other_sites_or_bonds (which needn't be the next lowest)": [{"r²SCAN+rVV10_energy_above_this_one_eV_a_cell": 0.29, "added_atoms": "4 Cl bonded to 1 Al and 2 Ru; 3 Cl bonded to 1 Al; 2 Cl bonded to 1 Al and 1 Ru; 1 Cl bonded to 1 Al and 1 Ru, with at least one of those over 0.6 Å above it; 1 Cl bonded to 2 Al and 2 Ru; 1 Cl bonded to 2 Ru. Broken bonds of the surface's own: 9. New ones: 5."}, {"r²SCAN+rVV10_energy_above_this_one_eV_a_cell": 0.5, "added_atoms": "3 Cl bonded to 1 Al; 3 Cl bonded to 1 Al and 2 Ru; 2 Cl bonded to 2 Ru; 1 Cl bonded to 1 Al and 1 Ru; 1 Cl bonded to 1 Al and 1 Ru, with at least one of those over 0.6 Å above it; 1 Cl bonded to 2 Al and 1 Ru; 1 Cl bonded to 2 Al and 2 Ru. Broken bonds of the surface's own: 9. New ones: 4."}, {"r²SCAN+rVV10_energy_above_this_one_eV_a_cell": 3.74, "added_atoms": "4 Cl bonded to 1 Al and 2 Ru; 4 Cl bonded to 1 Ru; 4 Cl bonded to 2 Al and 2 Ru. Broken bonds of the surface's own: 0."}]}, "structure": {"about": "Relaxed in r²SCAN+rVV10, in Cartesian Å, and without its 32 deepest atoms.", "cell": [[11.907, 0.0, 0.0], [-5.954, 8.42, 0.0], [0.0, 0.0, 26.0]], "added": ["Cl 5.95 7.37 11.81", "Cl 0.00 7.37 11.81", "Cl -2.98 7.21 11.66", "Cl 2.98 7.21 11.65", "Cl 10.41 1.92 11.04", "Cl 7.45 1.92 11.04", "Cl 1.49 1.92 11.04", "Cl 4.46 1.92 11.04", "Cl 4.47 4.51 9.45", "Cl -1.49 4.50 9.45", "Cl 7.44 4.50 9.45", "Cl 1.49 4.50 9.45"], "others": ["Al -4.48 8.27 10.31", "Al 1.47 8.27 10.31", "Al 4.48 8.27 10.31", "Al -1.47 8.27 10.31", "Ru 4.46 2.16 8.52", "Ru -1.49 2.16 8.52", "Ru 1.49 2.16 8.52", "Ru 7.44 2.16 8.52", "Ru 0.00 0.04 8.27", "Ru 5.95 0.04 8.26", "Ru 2.98 0.05 8.25", "Ru 8.93 0.05 8.25", "Al 4.47 6.33 8.16", "Al -1.49 6.33 8.16", "Al 1.49 6.33 8.16", "Al -4.47 6.33 8.16", "Ru 5.95 2.14 6.37", "Ru 0.00 2.14 6.37", "Ru 2.98 2.14 6.36", "Ru 8.93 2.14 6.36", "Al 4.46 4.20 6.19", "Al -1.49 4.20 6.19", "Al 7.44 4.20 6.19", "Al 1.49 4.20 6.19", "Ru 2.98 6.28 6.18", "Ru -2.98 6.28 6.18", "Ru 5.95 6.28 6.18", "Ru 0.00 6.28 6.18", "Al 1.49 8.42 6.15", "Al 4.47 8.42 6.15", "Al -1.49 8.42 6.15", "Al -4.47 8.42 6.15"]}, "notes_on_the_results": {"doubts": ["It's magnetic in r²SCAN+rVV10 (3.1 μB over all atoms) but hardly or not at all in RPBE, so that may be r²SCAN's known excess of magnetism.", "Of the starting surface: It's magnetic in r²SCAN+rVV10 (6.2 μB over all atoms) but hardly or not at all in RPBE, so that may be r²SCAN's known excess of magnetism."]}, "run_times": ["r²SCAN+rVV10 relaxation of the starting surface in our DFT code, with other functionals' single points (64 atoms): 1,956 s on 16 vCPUs (AMD EPYC).", "r²SCAN+rVV10 relaxations of a gas in our DFT code, with other functionals' single points, 7 runs (1 to 5 atoms): 29 to 2,336 s each on 8 vCPUs (AMD EPYC).", "relaxations with the treatment undone, on the learned potential PET-MAD-S (1.6): 16 s on 32 vCPUs (AMD EPYC 9755).", "r²SCAN+rVV10 relaxations of the surfaces that products leave behind, in our DFT code, with other functionals' single points, 2 runs (63 to 71 atoms): 566 to 3,139 s each on 32 vCPUs (AMD EPYC).", "basin hopping on the learned potentials PET-MAD-XS and PET-MAD-S (1.6), 3 runs (76 atoms): 1,785 to 2,144 s each on 16 vCPUs (AMD EPYC, Intel Xeon).", "random changes to structures, with no calculation, 2 runs: 4 to 6 s each on 4 vCPUs (AMD EPYC, Intel Xeon).", "relaxations with a learned potential, and not DFT, 5 runs (76 atoms): 1 to 48 s each on one shared H100.", "r²SCAN+rVV10 relaxations of a coverage's candidates in our DFT code, with other functionals' single points, 2 runs (76 atoms): 3,099 to 8,243 s each on 32 vCPUs (Intel Xeon, Intel Xeon 6975P-C)."]}